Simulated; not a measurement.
{"formula": "Pt3Sn4", "space_group": "R-3m", "property": "Bader charges", "method": {"name": "r²SCAN, with Bader's analysis of the density", "program": "our DFT code", "known_error": "In our tests on over 100 crystals, our DFT code's and VASP's mean charges of an element differed by 0.01 e in the median, and by about 0.3 e at most, in perchlorates, where our DFT code's match a calculation with all the electrons."}, "notes": ["Sites are numbered by element in the order of the structure's list, and are given only where an element's atoms differ by 0.05 e or more.", "A Bader charge is not an oxidation state: in a salt it's usually smaller, and in an alloy it also counts how the atoms share the space.", "Our own script averages the atoms' charges, and gives any maximum of the density on a bond between two like atoms of a non-metal or metalloid to those atoms.", "Electrons between the atoms, as in an electride, count as an atom's unless the density has a maximum there.", "The values leave out spin–orbit coupling."], "structure": {"cell": {"a": 4.296, "c": 27.932}, "sites": [["Pt", "3a", 0, 0, 0], ["Pt", "6c", 0, 0, 0.0985], ["Sn", "6c", 0, 0, 0.1999], ["Sn", "6c", 0, 0, 0.3799]], "relaxed_in": "r²SCAN", "starting_structure": "a calculated one from the Alexandria database"}, "values": {"mean_charges_e": {"Pt": -1.06, "Sn": 0.8}, "charges_of_unlike_sites_e": {"Pt1": -0.91, "Pt2": -1.14, "Sn1": 0.76, "Sn2": 0.83}, "mean_basin_volumes_Å3": {"Pt": 23.2, "Sn": 19.8}}, "ground_state": {"method": "r²SCAN", "program": "our DFT code", "energy_above_hull_meV_per_atom": 14, "magnetic_order": "none"}, "run_times": {"this_property": ["Our DFT code, r²SCAN single point with Bader charges (7 atoms, 722 k-points): 22 s on 4 vCPUs (AMD EPYC)."]}}